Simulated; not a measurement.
{"material": "Hf₄CuSi₄ on diamond(110)", "family": "contacts to diamond", "design": {"semiconductor": "diamond", "face": "(110)", "contact": "Hf4CuSi4", "termination": null}, "name": "Hf₄CuSi₄ on diamond(110)", "semiconductor": "diamond", "semiconductor_face": "(110)", "contact": "Hf4CuSi4", "contact_structure": "relaxed from COD 7213544", "contact_space_group": "C2/m", "spin": "none, so any magnetic order is left out", "terminating_element": null, "segregated_element": null, "method": "Periodic cells of alternating semiconductor and contact, each with two interfaces and its own orientation of the contact, which takes the strain. The learned potential PET-MAD chose each cell's endings and arrangement. Our DFT code then relaxed all but the semiconductor's middle in r²SCAN (PAW, 480 eV). A barrier joins r²SCAN's Fermi level to the bulk's HSE06 band edges through the electrostatic potential in that middle, with spin–orbit coupling in the valence edge. It and the interface energy are means of the cell's two interfaces. The interface energy is against the bulk semiconductor and the strained contact, whose strain energy is the learned potential's, at the chemical potentials given, which are in the middle of any range that is left free, and against the pure element for any added atoms. That with no reservoir has each cell at the potentials that favour it least, of those that the two crystals allow. A relaxation has settled once its forces are under 0.12 eV/Å and the next step promises under 0.03 eV, or once they are under 0.35 eV/Å and two steps have gained under 0.03 eV.", "check_against_measurements": {"summary": "This method failed its comparison with measurements on such contacts. Against published hole barriers of 38 contacts on bare or terminated diamond, it was 0.62 eV off (root mean square), and 0.31 eV too high on average. The difference between two contacts or terminations was 0.66 eV off, which ties with the 0.67 eV of predicting none. Compounds and interface energies are unchecked. That comparison came before terminated faces were made to keep their order, and a rerun of most of those cases was no better. The calculated gap is 5.30 eV, against a measured 5.47 (as quoted by Baumann and Nemanich, Journal of Applied Physics 83, 2072, 1998). So these values are this method's, and aren't known to be a real contact's.", "properties": {}}, "notes": ["with one cell, the barrier is that of the arrangement found, and another search could give a different one", "every interface is clean and at 0 K; the search lets the outer 3 to 4 Å of each crystal mix, which for a reactive metal can take up most or all of the contact, as that may be only 11 Å thick", "the search is short and can miss the lowest arrangement, and the barriers have no image lowering or band bending", "the k-mesh is shifted to leave out the zone's centre, so states at a band's very edge aren't sampled; a negative barrier means that the Fermi level lies in the band, and its size is rough", "VASP supplied the band edges' small steps from the k-mesh to the true extrema, and the spin–orbit shift"], "electron_barrier_eV": 4.26, "hole_barrier_eV": 1.04, "hse06_band_gap_eV": 5.3, "interface_energy_J_per_m2": 3.1, "interface_energy_with_no_reservoir_J_per_m2": 4.16, "values_are": "means over the cells", "cells_without_a_result": 0, "barrier_standard_error_eV": 0.14, "barrier_standard_error_is": "from the 0.14 eV by which such a contact's cells usually scatter", "chemical_potentials_against_the_elements_eV": {"C": 0.0, "Hf": -0.6, "Cu": -2.38, "Si": -0.6}, "cells": [{"contact_face": "(001)", "contact_strains_percent": [2.2, -3.0], "area_angstrom2": 35.9, "formula": "C96Cu2Hf16Si16", "electron_barrier_eV": 4.26, "hole_barrier_eV": 1.04, "interface_energy_J_per_m2": 3.1, "k_mesh": [6, 4, 1], "largest_force_eV_per_angstrom": 0.239, "relaxation_settled": true, "thickest_mixed_layer_angstrom": 0.0, "contact_atoms": 34, "contact_atoms_over_3.6_angstrom_from_the_semiconductors": 26, "structure_from_the_learned_potential": {"lattice_angstrom": [[-5.035, 0.0, 0.0], [-2.518, -7.121, 0.0], [1.33, 2.906, 31.152]], "species": ["Hf", "Hf", "Si", "Si", "Hf", "Hf", "Si", "Si", "C", "C", "C", "C", "C", "C", "C", "C", "C", "C", "C", "C", "C", "C", "C", "C", "C", "C", "C", "C", "C", "C", "C", "C", "C", "C", "C", "C", "C", "C", "C", "C", "C", "C", "C", "C", "C", "C", "C", "C", "C", "C", "C", "C", "C", "C", "C", "C", "C", "C", "C", "C", "C", "C", "C", "C", "C", "C", "C", "C", "C", "C", "C", "C", "C", "C", "C", "C", "C", "C", "C", "C", "C", "C", "C", "C", "C", "C", "C", "C", "C", "C", "C", "C", "C", "C", "C", "C", "C", "C", "C", "C", "C", "C", "C", "C", "Si", "Si", "Hf", "Hf", "Si", "Hf", "Si", "Hf", "Si", "Si", "Hf", "Hf", "Hf", "Hf", "Si", "Si", "Cu", "Cu", "Si", "Si", "Hf", "Hf", "Hf", "Hf", "Si", "Si"], "cartesian_positions_angstrom": [[-5.645, -4.716, -10.641], [-4.355, -1.146, -10.618], [-3.137, -5.691, -10.642], [-1.942, -2.161, -10.492], [-1.532, -0.072, -8.742], [-3.442, -3.853, -8.726], [-5.883, -3.024, -8.446], [-6.558, -6.55, -8.428], [-1.221, -1.743, -6.979], [-3.792, -5.316, -6.972], [-3.768, -1.813, -6.944], [-2.55, -0.938, -6.932], [-4.993, -0.9, -6.91], [-6.313, -5.333, -6.899], [-5.046, -4.458, -6.909], [-2.508, -4.471, -6.854], [-3.78, -6.251, -5.696], [-3.779, -2.687, -5.676], [-1.251, -2.669, -5.669], [-2.511, -3.554, -5.659], [-7.542, -7.121, -5.67], [-2.523, -0.013, -5.676], [-5.039, -3.56, -5.668], [-6.288, -6.241, -5.656], [-3.775, -5.343, -4.422], [-1.26, -1.776, -4.412], [-3.781, -1.784, -4.41], [-2.513, -4.449, -4.398], [-2.522, -0.893, -4.407], [-5.037, -0.891, -4.401], [-5.032, -4.453, -4.403], [-6.288, -5.342, -4.403], [-5.036, -3.561, -3.147], [-6.294, -6.231, -3.147], [-2.518, -3.561, -3.147], [-3.777, -6.231, -3.147], [-2.518, 0.0, -3.147], [-3.777, -2.67, -3.147], [0.0, 0.0, -3.147], [-1.259, -2.67, -3.147], [-3.777, -1.78, -1.888], [-5.036, -4.451, -1.888], [-1.259, -1.78, -1.888], [-2.518, -4.451, -1.888], [-3.777, -5.341, -1.888], [-2.518, -0.89, -1.888], [-6.294, -5.341, -1.888], [-5.036, -0.89, -1.888], [-2.518, 0.0, -0.629], [-3.777, -2.67, -0.629], [0.0, 0.0, -0.629], [-1.259, -2.67, -0.629], [-2.518, -3.561, -0.629], [-3.777, -6.231, -0.629], [-5.036, -3.561, -0.629], [-6.294, -6.231, -0.629], [-3.777, -5.341, 0.629], [-2.518, -0.89, 0.629], [-6.294, -5.341, 0.629], [-5.036, -0.89, 0.629], [-1.259, -1.78, 0.629], [-2.518, -4.451, 0.629], [-3.777, -1.78, 0.629], [-5.036, -4.451, 0.629], [-2.518, -3.561, 1.888], [-3.777, -6.231, 1.888], [-5.036, -3.561, 1.888], [-6.294, -6.231, 1.888], [0.0, 0.0, 1.888], [-1.259, -2.67, 1.888], [-2.518, 0.0, 1.888], [-3.777, -2.67, 1.888], [-1.259, -1.78, 3.147], [-2.518, -4.451, 3.147], [-3.777, -1.78, 3.147], [-5.036, -4.451, 3.147], [-6.294, -5.341, 3.147], [-5.036, -0.89, 3.147], [-3.777, -5.341, 3.147], [-2.518, -0.89, 3.147], [-5.039, -7.126, 4.4], [-5.038, -3.565, 4.407], [-2.519, -7.123, 4.406], [-6.299, -6.232, 4.401], [-1.258, -2.671, 4.406], [-2.516, -3.562, 4.411], [-3.778, -2.677, 4.412], [-3.776, -6.232, 4.418], [-2.514, -0.904, 5.657], [-3.778, -1.783, 5.67], [-6.298, -5.335, 5.656], [-5.031, -0.902, 5.669], [-1.252, -1.779, 5.68], [-5.04, -4.462, 5.673], [-2.511, -4.443, 5.679], [-3.768, -5.328, 5.695], [-5.035, -7.105, 6.845], [-6.27, -6.247, 6.898], [-5.065, -3.558, 6.907], [-2.504, -7.121, 6.907], [-2.482, -3.516, 6.929], [-1.257, -2.652, 6.95], [-3.808, -2.714, 6.974], [-3.753, -6.263, 6.967], [-5.995, -5.086, 8.461], [-4.22, -1.477, 8.467], [-1.612, -0.595, 8.724], [-3.478, -4.392, 8.733], [-3.087, -2.291, 10.487], [-5.706, -3.296, 10.601], [-4.416, -5.874, 10.642], [-6.946, -6.854, 10.636], [-4.481, -1.749, 12.411], [-5.782, -5.286, 12.46], [-1.888, -0.742, 12.456], [-3.169, -4.278, 12.448], [-5.682, -3.303, 14.286], [-6.95, -6.886, 14.286], [-3.189, -2.267, 14.363], [-4.451, -5.826, 14.371], [-3.11, -4.333, 15.576], [-1.851, -0.772, 15.576], [-1.767, -2.841, 16.776], [-3.028, -6.4, 16.785], [-4.304, -1.781, 16.863], [-5.571, -5.364, 16.865], [-3.05, -4.386, 18.698], [-1.815, -0.804, 18.69], [-5.477, -3.376, 18.686], [-6.777, -6.919, 18.737]]}, "structure_relaxed_in_r2scan": {"lattice_angstrom": [[-5.035, 0.0, 0.0], [-2.518, -7.121, 0.0], [1.376, 3.106, 31.265]], "species": ["Hf", "Hf", "Si", "Si", "Hf", "Hf", "Si", "Si", "C", "C", "C", "C", "C", "C", "C", "C", "C", "C", "C", "C", "C", "C", "C", "C", "C", "C", "C", "C", "C", "C", "C", "C", "C", "C", "C", "C", "C", "C", "C", "C", "C", "C", "C", "C", "C", "C", "C", "C", "C", "C", "C", "C", "C", "C", "C", "C", "C", "C", "C", "C", "C", "C", "C", "C", "C", "C", "C", "C", "C", "C", "C", "C", "C", "C", "C", "C", "C", "C", "C", "C", "C", "C", "C", "C", "C", "C", "C", "C", "C", "C", "C", "C", "C", "C", "C", "C", "C", "C", "C", "C", "C", "C", "C", "C", "Si", "Si", "Hf", "Hf", "Si", "Hf", "Si", "Hf", "Si", "Si", "Hf", "Hf", "Hf", "Hf", "Si", "Si", "Cu", "Cu", "Si", "Si", "Hf", "Hf", "Hf", "Hf", "Si", "Si"], "cartesian_positions_angstrom": [[-5.673, -4.79, -10.656], [-4.393, -1.266, -10.614], [-3.191, -5.83, -10.684], [-1.965, -2.274, -10.542], [-1.573, -0.236, -8.755], [-3.362, -3.969, -8.79], [-5.755, -2.994, -8.506], [-6.576, -6.415, -8.5], [-1.23, -1.745, -6.951], [-3.782, -5.302, -6.933], [-3.779, -1.783, -6.921], [-2.546, -0.946, -6.893], [-5.005, -0.898, -6.903], [-6.311, -5.325, -6.894], [-5.042, -4.473, -6.908], [-2.505, -4.462, -6.839], [-3.777, -6.244, -5.69], [-3.783, -2.68, -5.672], [-1.252, -2.677, -5.677], [-2.52, -3.543, -5.662], [-7.55, -7.116, -5.674], [-2.516, -0.009, -5.678], [-5.036, -3.556, -5.675], [-6.287, -6.245, -5.659], [-3.779, -5.333, -4.413], [-1.254, -1.778, -4.418], [-3.779, -1.778, -4.406], [-2.513, -4.447, -4.401], [-2.514, -0.892, -4.406], [-5.034, -0.89, -4.404], [-5.041, -4.454, -4.406], [-6.294, -5.344, -4.404], [-5.036, -3.561, -3.147], [-6.294, -6.231, -3.147], [-2.518, -3.561, -3.147], [-3.777, -6.231, -3.147], [-2.518, 0.0, -3.147], [-3.777, -2.67, -3.147], [0.0, 0.0, -3.147], [-1.259, -2.67, -3.147], [-3.777, -1.78, -1.888], [-5.036, -4.451, -1.888], [-1.259, -1.78, -1.888], [-2.518, -4.451, -1.888], [-3.777, -5.341, -1.888], [-2.518, -0.89, -1.888], [-6.294, -5.341, -1.888], [-5.036, -0.89, -1.888], [-2.518, 0.0, -0.629], [-3.777, -2.67, -0.629], [0.0, 0.0, -0.629], [-1.259, -2.67, -0.629], [-2.518, -3.561, -0.629], [-3.777, -6.231, -0.629], [-5.036, -3.561, -0.629], [-6.294, -6.231, -0.629], [-3.777, -5.341, 0.629], [-2.518, -0.89, 0.629], [-6.294, -5.341, 0.629], [-5.036, -0.89, 0.629], [-1.259, -1.78, 0.629], [-2.518, -4.451, 0.629], [-3.777, -1.78, 0.629], [-5.036, -4.451, 0.629], [-2.518, -3.561, 1.888], [-3.777, -6.231, 1.888], [-5.036, -3.561, 1.888], [-6.294, -6.231, 1.888], [0.0, 0.0, 1.888], [-1.259, -2.67, 1.888], [-2.518, 0.0, 1.888], [-3.777, -2.67, 1.888], [-1.259, -1.78, 3.147], [-2.518, -4.451, 3.147], [-3.777, -1.78, 3.147], [-5.036, -4.451, 3.147], [-6.294, -5.341, 3.147], [-5.036, -0.89, 3.147], [-3.777, -5.341, 3.147], [-2.518, -0.89, 3.147], [-5.038, -7.124, 4.399], [-5.034, -3.56, 4.403], [-2.514, -7.12, 4.407], [-6.295, -6.231, 4.402], [-1.253, -2.671, 4.41], [-2.517, -3.558, 4.406], [-3.778, -2.674, 4.416], [-3.773, -6.236, 4.416], [-2.517, -0.905, 5.66], [-3.779, -1.777, 5.674], [-6.302, -5.333, 5.66], [-5.032, -0.901, 5.674], [-1.255, -1.769, 5.673], [-5.041, -4.457, 5.674], [-2.515, -4.442, 5.679], [-3.775, -5.324, 5.693], [-5.046, -7.111, 6.839], [-6.278, -6.251, 6.898], [-5.06, -3.55, 6.898], [-2.511, -7.105, 6.904], [-2.487, -3.503, 6.894], [-1.251, -2.668, 6.924], [-3.803, -2.704, 6.951], [-3.769, -6.27, 6.936], [-6.022, -5.188, 8.525], [-4.319, -1.463, 8.503], [-1.677, -0.497, 8.786], [-3.474, -4.231, 8.743], [-3.083, -2.197, 10.535], [-5.691, -3.205, 10.611], [-4.379, -5.76, 10.677], [-6.932, -6.804, 10.659], [-4.496, -1.654, 12.471], [-5.774, -5.194, 12.5], [-1.89, -0.625, 12.525], [-3.162, -4.185, 12.535], [-5.674, -3.209, 14.329], [-6.942, -6.786, 14.334], [-3.176, -2.175, 14.424], [-4.442, -5.734, 14.437], [-3.095, -4.244, 15.63], [-1.836, -0.684, 15.629], [-1.749, -2.754, 16.824], [-3.015, -6.313, 16.836], [-4.285, -1.702, 16.927], [-5.552, -5.279, 16.933], [-3.029, -4.302, 18.726], [-1.783, -0.74, 18.736], [-5.452, -3.293, 18.762], [-6.73, -6.834, 18.792]]}}], "notes_on_the_results": {"notes": ["the search could add or remove atoms at the chemical potentials given, as if from a reservoir, and the interface energy includes what that gained; had the two crystals been their only source, with pure elements left over, the same cells would give 4.16 J/m², or less if those elements reacted in turn"]}, "run_times": ["structure search with the learned potential PET-MAD (130 atoms): 718 s on 16 vCPUs (AMD EPYC).", "r²SCAN relaxation in our DFT code (130 atoms): 415 s on 16 vCPUs (AMD EPYC).", "r²SCAN single point in our DFT code (130 atoms): 226 s on 16 vCPUs (AMD EPYC)."]}